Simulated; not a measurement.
{"material": "amorphous Al₀.₆Nb₀.₄O₁.₉ on 4H-SiC", "family": "amorphous insulators on GaN and silicon carbide", "design": {"channel": "4H-SiC", "host": "Al", "guest": "Nb", "share": 0.4, "nitrogen": 0}, "what": "one periodic stack of amorphous Al₀.₆Nb₀.₄O₁.₉ and 4H-SiC(0001), with two interfaces", "formula": "Al22Nb14C120H24O80Si120", "method": "Quenched from the melt with the learned potential PET-MAD, and partly relaxed in r²SCAN with the channel's inner planes held. The barriers use this stack's line-up, HSE06 edges for the channel, and dielectric-dependent PBE0 edges for the vibrating glass. The channel is two mirrored halves, whose backs are capped with hydrogen and face each other across a gap.", "check_against_measurements": {"summary": "Barriers for holes were compared with 18 photoemission values from three groups, mostly of simple oxides on GaN. A change of insulator within one group's values was 0.63 eV off, against 1.03 eV for predicting no change, but among the metal oxides alone it was hardly better than predicting no change. Barriers for electrons failed the same check (1.6 eV off, no better than no change), and oxynitrides, the interface's own dipole and the other properties are unchecked.", "properties": {"barrier for holes": {"bar": "missed, with an error in a change of 0.63 eV, where 0.5 was allowed and predicting no change gives 1.03", "least_change_taken_as_resolved": "0.65 eV"}}, "failed": {"barrier for electrons": "an error in a change of 1.63 eV, against a bar of 0.50 and 1.60 for predicting no change"}}, "known_limit": "Against 12 measured cases on GaN and SiC, ten of this method's conduction edges were within about 0.8 eV, as often high as low. MgO's was about 3 eV too low, and that of an oxide of Al and Ti 1.5 eV too high. So a change in the barrier for electrons between insulators was no better than predicting none.", "caveats": ["By our own rule, a cell is partly crystallised if its cations' strongest Bragg peak is over half a perfect crystal's. Glassy ones have 0.15 to 0.4 of it, and some lie between.", "The hybrid's gaps of these glasses can miss those of real films by about 2 eV either way. Silica's is 9.9 eV against a measured 8.9 (Afanas'ev and Stesmans, 2000), and MgO's barriers on GaN are 2.3 eV for holes and 0.1 for electrons, against a measured 1.2 and 2.8 (Supardan and colleagues, 2019)."], "against_photoemission": "This very pair wasn't compared. In the check's Al₂O₃ on 4H-SiC, the insulator's conduction edge over the channel's valence edge is 0.82 eV below one group's measured value, and the barrier for holes is 0.71 eV above one group's measured value. This design may miss by another amount.", "quench_ps": 13.8, "partly_crystallised": false, "strongest_bragg_peak_of_the_cations": 0.325, "barriers_ev": {"electrons": 0.474, "holes": 2.675}, "r2scan_gap_at_one_k_point_ev": 2.117, "largest_force_left_ev_angstrom": 0.228, "structure_from_learned_potential": {"lattice_angstrom": [[9.228, 5.328, 0.0], [-9.228, 5.328, 0.0], [0.0, 0.0, 45.544]], "sites_fractional": [["Si", 0.0068, 0.5047, 0.6014], ["Si", 0.1714, 0.8366, 0.6024], ["Si", 0.0016, 0.0035, 0.602], ["Si", 0.1692, 0.3374, 0.6003], ["Si", 0.3336, 0.6692, 0.6014], ["Si", 0.3313, 0.1655, 0.602], ["Si", 0.5007, 0.5052, 0.602], ["Si", 0.6694, 0.8392, 0.6], ["Si", 0.5023, 0.004, 0.6028], ["Si", 0.6722, 0.3372, 0.6032], ["Si", 0.8297, 0.6684, 0.6031], ["Si", 0.838, 0.1717, 0.6007], ["C", 0.1696, 0.6714, 0.5873], ["C", 0.3362, 0.0029, 0.588], ["C", 0.1678, 0.1692, 0.5877], ["C", 0.335, 0.5033, 0.5875], ["C", 0.501, 0.837, 0.5883], ["C", 0.5019, 0.3358, 0.59], ["C", 0.6662, 0.6697, 0.5874], ["C", 0.8363, 0.0039, 0.5873], ["C", 0.669, 0.1698, 0.5886], ["C", 0.8365, 0.5039, 0.5891], ["C", 0.0015, 0.8352, 0.5896], ["C", 0.0026, 0.3367, 0.587], ["Si", 0.167, 0.6676, 0.5463], ["Si", 0.3338, 0.0003, 0.5466], ["Si", 0.1667, 0.1668, 0.5463], ["Si", 0.3337, 0.5007, 0.5462], ["Si", 0.4997, 0.834, 0.5465], ["Si", 0.5005, 0.3337, 0.5472], ["Si", 0.6665, 0.667, 0.5463], ["Si", 0.834, 0.0006, 0.5461], ["Si", 0.6667, 0.1673, 0.5468], ["Si", 0.8338, 0.5007, 0.5471], ["Si", 0.0002, 0.8334, 0.5472], ["Si", 0.0003, 0.3339, 0.546], ["C", 0.1667, 0.5, 0.5327], ["C", 0.3333, 0.8333, 0.5327], ["C", 0.1667, 1.0, 0.5327], ["C", 0.3333, 0.3333, 0.5327], ["C", 0.5, 0.6667, 0.5327], ["C", 0.5, 0.1667, 0.5327], ["C", 0.6667, 0.5, 0.5327], ["C", 0.8333, 0.8333, 0.5327], ["C", 0.6667, 1.0, 0.5327], ["C", 0.8333, 0.3333, 0.5327], ["C", 0.0, 0.6667, 0.5327], ["C", 0.0, 0.1667, 0.5327], ["Si", 0.1667, 0.5, 0.4911], ["Si", 0.3333, 0.8333, 0.4911], ["Si", 0.1667, 1.0, 0.4911], ["Si", 0.3333, 0.3333, 0.4911], ["Si", 0.5, 0.6667, 0.4911], ["Si", 0.5, 0.1667, 0.4911], ["Si", 0.6667, 0.5, 0.4911], ["Si", 0.8333, 0.8333, 0.4911], ["Si", 0.6667, 1.0, 0.4911], ["Si", 0.8333, 0.3333, 0.4911], ["Si", 0.0, 0.6667, 0.4911], ["Si", 0.0, 0.1667, 0.4911], ["C", 0.1667, 0.6667, 0.4773], ["C", 0.3333, 0.0, 0.4773], ["C", 0.1667, 0.1667, 0.4773], ["C", 0.3333, 0.5, 0.4773], ["C", 0.5, 0.8333, 0.4773], ["C", 0.5, 0.3333, 0.4773], ["C", 0.6667, 0.6667, 0.4773], ["C", 0.8333, 0.0, 0.4773], ["C", 0.6667, 0.1667, 0.4773], ["C", 0.8333, 0.5, 0.4773], ["C", 0.0, 0.8333, 0.4773], ["C", 0.0, 0.3333, 0.4773], ["Si", 0.1667, 0.6667, 0.4358], ["Si", 0.3333, 0.0, 0.4358], ["Si", 0.1667, 0.1667, 0.4358], ["Si", 0.3333, 0.5, 0.4358], ["Si", 0.5, 0.8333, 0.4358], ["Si", 0.5, 0.3333, 0.4358], ["Si", 0.6667, 0.6667, 0.4358], ["Si", 0.8333, 0.0, 0.4358], ["Si", 0.6667, 0.1667, 0.4358], ["Si", 0.8333, 0.5, 0.4358], ["Si", 0.0, 0.8333, 0.4358], ["Si", 0.0, 0.3333, 0.4358], ["C", 1.0, 0.5, 0.4222], ["C", 0.1667, 0.8333, 0.4222], ["C", 0.0, 0.0, 0.4222], ["C", 0.1667, 0.3333, 0.4222], ["C", 0.3333, 0.6667, 0.4222], ["C", 0.3333, 0.1667, 0.4222], ["C", 0.5, 0.5, 0.4222], ["C", 0.6667, 0.8333, 0.4222], ["C", 0.5, 1.0, 0.4222], ["C", 0.6667, 0.3333, 0.4222], ["C", 0.8333, 0.6667, 0.4222], ["C", 0.8333, 0.1667, 0.4222], ["Si", 1.0, 0.5, 0.3806], ["Si", 0.1667, 0.8333, 0.3806], ["Si", 0.0, 0.0, 0.3806], ["Si", 0.1667, 0.3333, 0.3806], ["Si", 0.3333, 0.6667, 0.3806], ["Si", 0.3333, 0.1667, 0.3806], ["Si", 0.5, 0.5, 0.3806], ["Si", 0.6667, 0.8333, 0.3806], ["Si", 0.5, 1.0, 0.3806], ["Si", 0.6667, 0.3333, 0.3806], ["Si", 0.8333, 0.6667, 0.3806], ["Si", 0.8333, 0.1667, 0.3806], ["C", 0.1667, 0.6667, 0.3667], ["C", 0.3333, 0.0, 0.3667], ["C", 0.1667, 0.1667, 0.3667], ["C", 0.3333, 0.5, 0.3667], ["C", 0.5, 0.8333, 0.3667], ["C", 0.5, 0.3333, 0.3667], ["C", 0.6667, 0.6667, 0.3667], ["C", 0.8333, 0.0, 0.3667], ["C", 0.6667, 0.1667, 0.3667], ["C", 0.8333, 0.5, 0.3667], ["C", 0.0, 0.8333, 0.3667], ["C", 0.0, 0.3333, 0.3667], ["H", 0.1667, 0.6667, 0.3432], ["H", 0.3333, 0.0, 0.3432], ["H", 0.1667, 0.1667, 0.3432], ["H", 0.3333, 0.5, 0.3432], ["H", 0.5, 0.8333, 0.3432], ["H", 0.5, 0.3333, 0.3432], ["H", 0.6667, 0.6667, 0.3432], ["H", 0.8333, 0.0, 0.3432], ["H", 0.6667, 0.1667, 0.3432], ["H", 0.8333, 0.5, 0.3432], ["H", 0.0, 0.8333, 0.3432], ["H", 0.0, 0.3333, 0.3432], ["Si", 0.9941, 0.4987, 0.999], ["Si", 0.1671, 0.8354, 0.0009], ["Si", 0.0034, 0.0034, 0.0004], ["Si", 0.167, 0.3389, 0.9994], ["Si", 0.3318, 0.668, 0.0005], ["Si", 0.3343, 0.1699, 0.0005], ["Si", 0.4986, 0.5052, 0.0], ["Si", 0.6652, 0.8354, 0.999], ["Si", 0.4999, 0.0021, 0.0012], ["Si", 0.6625, 0.3332, 0.9995], ["Si", 0.8299, 0.6732, 0.9991], ["Si", 0.828, 0.1666, 0.9981], ["C", 0.1635, 0.666, 0.0131], ["C", 0.3335, 0.0019, 0.0146], ["C", 0.1676, 0.1709, 0.0135], ["C", 0.3318, 0.5036, 0.0147], ["C", 0.499, 0.835, 0.0136], ["C", 0.4991, 0.3369, 0.0137], ["C", 0.6651, 0.6707, 0.014], ["C", 0.8337, 0.0023, 0.0125], ["C", 0.6653, 0.1678, 0.0141], ["C", 0.8297, 0.5031, 0.0125], ["C", 0.0005, 0.8353, 0.0139], ["C", 0.9958, 0.3325, 0.0127], ["Si", 0.1658, 0.666, 0.0551], ["Si", 0.3336, 0.0005, 0.0556], ["Si", 0.1669, 0.1677, 0.0551], ["Si", 0.3331, 0.5006, 0.0555], ["Si", 0.5001, 0.8333, 0.0553], ["Si", 0.5, 0.3341, 0.0551], ["Si", 0.6664, 0.6674, 0.0551], ["Si", 0.8334, 0.0007, 0.0546], ["Si", 0.6667, 0.1669, 0.0553], ["Si", 0.8325, 0.5006, 0.0546], ["Si", 0.9999, 0.8334, 0.0553], ["Si", 0.9989, 0.3328, 0.0546], ["C", 0.1667, 0.5, 0.069], ["C", 0.3333, 0.8333, 0.069], ["C", 0.1667, 1.0, 0.069], ["C", 0.3333, 0.3333, 0.069], ["C", 0.5, 0.6667, 0.069], ["C", 0.5, 0.1667, 0.069], ["C", 0.6667, 0.5, 0.069], ["C", 0.8333, 0.8333, 0.069], ["C", 0.6667, 1.0, 0.069], ["C", 0.8333, 0.3333, 0.069], ["C", 0.0, 0.6667, 0.069], ["C", 0.0, 0.1667, 0.069], ["Si", 0.1667, 0.5, 0.1106], ["Si", 0.3333, 0.8333, 0.1106], ["Si", 0.1667, 1.0, 0.1106], ["Si", 0.3333, 0.3333, 0.1106], ["Si", 0.5, 0.6667, 0.1106], ["Si", 0.5, 0.1667, 0.1106], ["Si", 0.6667, 0.5, 0.1106], ["Si", 0.8333, 0.8333, 0.1106], ["Si", 0.6667, 1.0, 0.1106], ["Si", 0.8333, 0.3333, 0.1106], ["Si", 0.0, 0.6667, 0.1106], ["Si", 0.0, 0.1667, 0.1106], ["C", 0.1667, 0.6667, 0.1244], ["C", 0.3333, 0.0, 0.1244], ["C", 0.1667, 0.1667, 0.1244], ["C", 0.3333, 0.5, 0.1244], ["C", 0.5, 0.8333, 0.1244], ["C", 0.5, 0.3333, 0.1244], ["C", 0.6667, 0.6667, 0.1244], ["C", 0.8333, 0.0, 0.1244], ["C", 0.6667, 0.1667, 0.1244], ["C", 0.8333, 0.5, 0.1244], ["C", 0.0, 0.8333, 0.1244], ["C", 0.0, 0.3333, 0.1244], ["Si", 0.1667, 0.6667, 0.1659], ["Si", 0.3333, 0.0, 0.1659], ["Si", 0.1667, 0.1667, 0.1659], ["Si", 0.3333, 0.5, 0.1659], ["Si", 0.5, 0.8333, 0.1659], ["Si", 0.5, 0.3333, 0.1659], ["Si", 0.6667, 0.6667, 0.1659], ["Si", 0.8333, 0.0, 0.1659], ["Si", 0.6667, 0.1667, 0.1659], ["Si", 0.8333, 0.5, 0.1659], ["Si", 0.0, 0.8333, 0.1659], ["Si", 0.0, 0.3333, 0.1659], ["C", 1.0, 0.5, 0.1796], ["C", 0.1667, 0.8333, 0.1796], ["C", 0.0, 0.0, 0.1796], ["C", 0.1667, 0.3333, 0.1796], ["C", 0.3333, 0.6667, 0.1796], ["C", 0.3333, 0.1667, 0.1796], ["C", 0.5, 0.5, 0.1796], ["C", 0.6667, 0.8333, 0.1796], ["C", 0.5, 1.0, 0.1796], ["C", 0.6667, 0.3333, 0.1796], ["C", 0.8333, 0.6667, 0.1796], ["C", 0.8333, 0.1667, 0.1796], ["Si", 1.0, 0.5, 0.2211], ["Si", 0.1667, 0.8333, 0.2211], ["Si", 0.0, 0.0, 0.2211], ["Si", 0.1667, 0.3333, 0.2211], ["Si", 0.3333, 0.6667, 0.2211], ["Si", 0.3333, 0.1667, 0.2211], ["Si", 0.5, 0.5, 0.2211], ["Si", 0.6667, 0.8333, 0.2211], ["Si", 0.5, 1.0, 0.2211], ["Si", 0.6667, 0.3333, 0.2211], ["Si", 0.8333, 0.6667, 0.2211], ["Si", 0.8333, 0.1667, 0.2211], ["C", 0.1667, 0.6667, 0.235], ["C", 0.3333, 0.0, 0.235], ["C", 0.1667, 0.1667, 0.235], ["C", 0.3333, 0.5, 0.235], ["C", 0.5, 0.8333, 0.235], ["C", 0.5, 0.3333, 0.235], ["C", 0.6667, 0.6667, 0.235], ["C", 0.8333, 0.0, 0.235], ["C", 0.6667, 0.1667, 0.235], ["C", 0.8333, 0.5, 0.235], ["C", 0.0, 0.8333, 0.235], ["C", 0.0, 0.3333, 0.235], ["H", 0.1667, 0.6667, 0.2585], ["H", 0.3333, 0.0, 0.2585], ["H", 0.1667, 0.1667, 0.2585], ["H", 0.3333, 0.5, 0.2585], ["H", 0.5, 0.8333, 0.2585], ["H", 0.5, 0.3333, 0.2585], ["H", 0.6667, 0.6667, 0.2585], ["H", 0.8333, 0.0, 0.2585], ["H", 0.6667, 0.1667, 0.2585], ["H", 0.8333, 0.5, 0.2585], ["H", 0.0, 0.8333, 0.2585], ["H", 0.0, 0.3333, 0.2585], ["Nb", 0.3468, 0.3069, 0.8949], ["O", 0.5318, 0.0463, 0.7564], ["O", 0.2491, 0.9065, 0.8613], ["O", 0.3279, 0.665, 0.6376], ["Al", 0.5212, 0.8565, 0.6707], ["Al", 0.7881, 0.8855, 0.7169], ["O", 0.691, 0.68, 0.9052], ["O", 0.3403, 0.1586, 0.9645], ["Nb", 0.9032, 0.5226, 0.8592], ["O", 0.2173, 0.0479, 0.6868], ["O", 0.3365, 0.0062, 0.923], ["O", 0.3571, 0.8563, 0.6804], ["O", 0.8012, 0.1308, 0.8266], ["O", 0.8164, 0.5553, 0.7617], ["Al", 0.9359, 0.4927, 0.7753], ["O", 0.2055, 0.7186, 0.9153], ["O", 0.261, 0.3175, 0.8587], ["O", 0.3056, 0.1468, 0.7387], ["O", 0.3054, 0.1408, 0.6377], ["Al", 0.497, 0.1729, 0.9425], ["O", 0.1832, 0.3618, 0.9642], ["O", 0.5097, 0.306, 0.9144], ["O", 0.0134, 0.4829, 0.7413], ["O", 0.5472, 0.3197, 0.7703], ["Nb", 0.3131, 0.7916, 0.8823], ["O", 0.1021, 0.6398, 0.7887], ["O", 0.2213, 0.8757, 0.7439], ["Al", 0.0178, 0.3393, 0.6586], ["O", 0.4999, 0.0055, 0.639], ["Al", 0.7548, 0.2692, 0.8189], ["Nb", 0.3914, 0.0619, 0.8377], ["O", 0.3515, 0.4664, 0.9115], ["O", 0.6705, 0.7365, 0.7405], ["O", 0.5504, 0.5713, 0.7829], ["O", 0.4554, 0.2116, 0.8657], ["O", 0.808, 0.4424, 0.9021], ["Al", 0.1977, 0.6963, 0.6616], ["O", 0.5049, 0.9622, 0.855], ["O", 0.6472, 0.1643, 0.9181], ["O", 0.3032, 0.5189, 0.8071], ["O", 0.3921, 0.7169, 0.7562], ["O", 0.4758, 0.8645, 0.9154], ["Nb", 0.8021, 0.8167, 0.9321], ["Al", 0.6568, 0.6871, 0.6568], ["Al", 0.9145, 0.724, 0.6928], ["O", 0.1795, 0.5165, 0.6815], ["O", 0.3067, 0.332, 0.6814], ["Al", 0.3351, 0.8331, 0.9428], ["O", 0.0215, 0.9998, 0.9644], ["O", 0.8995, 0.3705, 0.6823], ["O", 0.5016, 0.6785, 0.6781], ["O", 0.0087, 0.1748, 0.6782], ["O", 0.847, 0.6583, 0.8578], ["O", 0.7378, 0.3057, 0.8573], ["Al", 0.6487, 0.9967, 0.9349], ["O", 0.7844, 0.9692, 0.9174], ["Nb", 0.266, 0.7744, 0.7715], ["Nb", 0.706, 0.3475, 0.6812], ["Nb", 0.4194, 0.1326, 0.7738], ["O", 0.6075, 0.8581, 0.7978], ["Nb", 0.356, 0.5096, 0.8425], ["O", 0.0944, 0.6123, 0.8649], ["O", 0.9937, 0.8595, 0.9156], ["O", 0.0333, 0.504, 0.6366], ["O", 0.8045, 0.1606, 0.9618], ["O", 0.496, 0.9961, 0.964], ["O", 0.7254, 0.8509, 0.8548], ["O", 0.5446, 0.5453, 0.8505], ["O", 0.1905, 0.8373, 0.6384], ["Nb", 0.1567, 0.9886, 0.9359], ["Al", 0.5489, 0.7276, 0.7698], ["O", 0.6806, 0.8532, 0.6367], ["Nb", 0.8614, 0.3452, 0.9331], ["Al", 0.6307, 0.279, 0.889], ["Al", 0.1652, 0.1661, 0.6625], ["O", 0.8092, 0.0342, 0.74], ["O", 0.0559, 0.6787, 0.6887], ["Al", 0.3869, 0.2591, 0.7051], ["O", 0.9764, 0.4831, 0.9633], ["O", 0.6493, 0.3107, 0.9641], ["Al", 0.0392, 0.5139, 0.7052], ["O", 0.1919, 0.1534, 0.9121], ["O", 0.8223, 0.6991, 0.964], ["O", 0.9828, 0.3245, 0.9125], ["O", 0.3469, 0.9168, 0.8], ["O", 0.4888, 0.5177, 0.965], ["O", 0.9999, 0.0186, 0.6382], ["O", 0.7006, 0.9683, 0.6865], ["Nb", 0.6559, 0.9488, 0.8339], ["O", 0.1861, 0.8455, 0.9647], ["O", 0.6862, 0.341, 0.6394], ["Nb", 0.7288, 0.1506, 0.7476], ["Al", 0.3365, 0.508, 0.9484], ["O", 0.4992, 0.5255, 0.6382], ["Al", 0.1618, 0.9746, 0.7233], ["Nb", 0.6374, 0.5292, 0.7527], ["O", 0.7984, 0.6638, 0.638], ["Al", 0.3555, 0.0201, 0.6628], ["O", 0.7682, 0.5344, 0.6928], ["O", 0.4937, 0.1993, 0.6835], ["O", 0.8154, 0.285, 0.7785], ["O", 0.5642, 0.1587, 0.8118], ["O", 0.3649, 0.6693, 0.8628], ["O", 0.3082, 0.1268, 0.8078], ["Al", 0.7018, 0.6841, 0.8666], ["O", 0.1732, 0.3417, 0.637], ["O", 0.5222, 0.422, 0.7212], ["O", 0.8797, 0.4619, 0.8172], ["O", 0.971, 0.8707, 0.7208], ["Al", 0.8486, 0.03, 0.6597], ["O", 0.666, 0.8495, 0.9629], ["O", 0.8558, 0.1784, 0.6368], ["Al", 0.343, 0.5089, 0.6656], ["O", 0.7081, 0.2557, 0.7187], ["O", 0.798, 0.7956, 0.6829], ["O", 0.3338, 0.6716, 0.9633]]}, "structure_after_r2scan": {"lattice_angstrom": [[9.228, 5.328, 0.0], [-9.228, 5.328, 0.0], [0.0, 0.0, 45.544]], "sites_fractional": [["Si", 0.0054, 0.5026, 0.6012], ["Si", 0.1697, 0.8348, 0.6012], ["Si", 0.9992, 0.0026, 0.6025], ["Si", 0.1683, 0.3356, 0.6006], ["Si", 0.3323, 0.6667, 0.6008], ["Si", 0.3283, 0.1627, 0.6019], ["Si", 0.4997, 0.5027, 0.6026], ["Si", 0.6691, 0.838, 0.6005], ["Si", 0.4996, 0.9992, 0.6021], ["Si", 0.6692, 0.3337, 0.6046], ["Si", 0.8327, 0.6685, 0.6047], ["Si", 0.8364, 0.1705, 0.6006], ["C", 0.1679, 0.6691, 0.5868], ["C", 0.335, 0.0014, 0.5875], ["C", 0.1657, 0.1677, 0.5877], ["C", 0.3346, 0.501, 0.5876], ["C", 0.5007, 0.8338, 0.5879], ["C", 0.5002, 0.3337, 0.5905], ["C", 0.6678, 0.6681, 0.5887], ["C", 0.8346, 0.0025, 0.5874], ["C", 0.6671, 0.1678, 0.5889], ["C", 0.8345, 0.5021, 0.5901], ["C", 0.9999, 0.8344, 0.5898], ["C", 0.0019, 0.3353, 0.587], ["Si", 0.1668, 0.6671, 0.546], ["Si", 0.3338, 0.0002, 0.5464], ["Si", 0.1662, 0.1665, 0.5464], ["Si", 0.3336, 0.5, 0.5463], ["Si", 0.4999, 0.8334, 0.5464], ["Si", 0.5002, 0.3333, 0.5475], ["Si", 0.667, 0.6666, 0.5469], ["Si", 0.8337, 0.0005, 0.5462], ["Si", 0.6664, 0.1671, 0.5469], ["Si", 0.8333, 0.5005, 0.5475], ["Si", 0.9995, 0.8331, 0.5472], ["Si", 0.0003, 0.3336, 0.546], ["C", 0.1667, 0.5, 0.5327], ["C", 0.3333, 0.8333, 0.5327], ["C", 0.1667, 1.0, 0.5327], ["C", 0.3333, 0.3333, 0.5327], ["C", 0.5, 0.6667, 0.5327], ["C", 0.5, 0.1667, 0.5327], ["C", 0.6667, 0.5, 0.5327], ["C", 0.8333, 0.8333, 0.5327], ["C", 0.6667, 1.0, 0.5327], ["C", 0.8333, 0.3333, 0.5327], ["C", 0.0, 0.6667, 0.5327], ["C", 0.0, 0.1667, 0.5327], ["Si", 0.1667, 0.5, 0.4911], ["Si", 0.3333, 0.8333, 0.4911], ["Si", 0.1667, 1.0, 0.4911], ["Si", 0.3333, 0.3333, 0.4911], ["Si", 0.5, 0.6667, 0.4911], ["Si", 0.5, 0.1667, 0.4911], ["Si", 0.6667, 0.5, 0.4911], ["Si", 0.8333, 0.8333, 0.4911], ["Si", 0.6667, 1.0, 0.4911], ["Si", 0.8333, 0.3333, 0.4911], ["Si", 0.0, 0.6667, 0.4911], ["Si", 0.0, 0.1667, 0.4911], ["C", 0.1667, 0.6667, 0.4773], ["C", 0.3333, 0.0, 0.4773], ["C", 0.1667, 0.1667, 0.4773], ["C", 0.3333, 0.5, 0.4773], ["C", 0.5, 0.8333, 0.4773], ["C", 0.5, 0.3333, 0.4773], ["C", 0.6667, 0.6667, 0.4773], ["C", 0.8333, 0.0, 0.4773], ["C", 0.6667, 0.1667, 0.4773], ["C", 0.8333, 0.5, 0.4773], ["C", 0.0, 0.8333, 0.4773], ["C", 0.0, 0.3333, 0.4773], ["Si", 0.1667, 0.6667, 0.4358], ["Si", 0.3333, 0.0, 0.4358], ["Si", 0.1667, 0.1667, 0.4358], ["Si", 0.3333, 0.5, 0.4358], ["Si", 0.5, 0.8333, 0.4358], ["Si", 0.5, 0.3333, 0.4358], ["Si", 0.6667, 0.6667, 0.4358], ["Si", 0.8333, 0.0, 0.4358], ["Si", 0.6667, 0.1667, 0.4358], ["Si", 0.8333, 0.5, 0.4358], ["Si", 0.0, 0.8333, 0.4358], ["Si", 0.0, 0.3333, 0.4358], ["C", 1.0, 0.5, 0.4222], ["C", 0.1667, 0.8333, 0.4222], ["C", 0.0, 0.0, 0.4222], ["C", 0.1667, 0.3333, 0.4222], ["C", 0.3333, 0.6667, 0.4222], ["C", 0.3333, 0.1667, 0.4222], ["C", 0.5, 0.5, 0.4222], ["C", 0.6667, 0.8333, 0.4222], ["C", 0.5, 1.0, 0.4222], ["C", 0.6667, 0.3333, 0.4222], ["C", 0.8333, 0.6667, 0.4222], ["C", 0.8333, 0.1667, 0.4222], ["Si", 1.0, 0.5, 0.3806], ["Si", 0.1667, 0.8333, 0.3806], ["Si", 0.0, 0.0, 0.3806], ["Si", 0.1667, 0.3333, 0.3806], ["Si", 0.3333, 0.6667, 0.3806], ["Si", 0.3333, 0.1667, 0.3806], ["Si", 0.5, 0.5, 0.3806], ["Si", 0.6667, 0.8333, 0.3806], ["Si", 0.5, 1.0, 0.3806], ["Si", 0.6667, 0.3333, 0.3806], ["Si", 0.8333, 0.6667, 0.3806], ["Si", 0.8333, 0.1667, 0.3806], ["C", 0.1667, 0.6667, 0.3667], ["C", 0.3333, 0.0, 0.3667], ["C", 0.1667, 0.1667, 0.3667], ["C", 0.3333, 0.5, 0.3667], ["C", 0.5, 0.8333, 0.3667], ["C", 0.5, 0.3333, 0.3667], ["C", 0.6667, 0.6667, 0.3667], ["C", 0.8333, 0.0, 0.3667], ["C", 0.6667, 0.1667, 0.3667], ["C", 0.8333, 0.5, 0.3667], ["C", 0.0, 0.8333, 0.3667], ["C", 0.0, 0.3333, 0.3667], ["H", 0.1667, 0.6667, 0.3432], ["H", 0.3333, 0.0, 0.3432], ["H", 0.1667, 0.1667, 0.3432], ["H", 0.3333, 0.5, 0.3432], ["H", 0.5, 0.8333, 0.3432], ["H", 0.5, 0.3333, 0.3432], ["H", 0.6667, 0.6667, 0.3432], ["H", 0.8333, 0.0, 0.3432], ["H", 0.6667, 0.1667, 0.3432], ["H", 0.8333, 0.5, 0.3432], ["H", 0.0, 0.8333, 0.3432], ["H", 0.0, 0.3333, 0.3432], ["Si", 0.9933, 0.4937, 0.9987], ["Si", 0.1665, 0.831, 0.0004], ["Si", 0.0033, 0.9993, 1.0], ["Si", 0.1666, 0.3341, 0.9998], ["Si", 0.331, 0.6637, 0.0005], ["Si", 0.3346, 0.1659, 0.0], ["Si", 0.499, 0.5011, 0.0003], ["Si", 0.6652, 0.8314, 0.9991], ["Si", 0.4993, 0.9964, 0.0008], ["Si", 0.6615, 0.3277, 0.9988], ["Si", 0.8299, 0.6687, 0.9996], ["Si", 0.8294, 0.163, 0.9988], ["C", 0.1627, 0.6622, 0.0128], ["C", 0.3333, 0.9982, 0.014], ["C", 0.1676, 0.1667, 0.0132], ["C", 0.3318, 0.4998, 0.0147], ["C", 0.4987, 0.8306, 0.0135], ["C", 0.4992, 0.333, 0.0133], ["C", 0.6651, 0.6671, 0.0141], ["C", 0.8339, 0.9984, 0.0124], ["C", 0.6649, 0.1636, 0.0138], ["C", 0.829, 0.4985, 0.0121], ["C", 0.0006, 0.8319, 0.0137], ["C", 0.9965, 0.3296, 0.013], ["Si", 0.1655, 0.6653, 0.0549], ["Si", 0.3335, 0.9999, 0.0554], ["Si", 0.167, 0.1668, 0.055], ["Si", 0.3331, 0.5002, 0.0555], ["Si", 0.5, 0.8326, 0.0552], ["Si", 0.5, 0.3333, 0.0549], ["Si", 0.6663, 0.6669, 0.0552], ["Si", 0.8336, 0.9998, 0.0547], ["Si", 0.6664, 0.1662, 0.0551], ["Si", 0.8321, 0.4995, 0.0545], ["Si", 0.0001, 0.833, 0.0552], ["Si", 0.9991, 0.3324, 0.0547], ["C", 0.1667, 0.5, 0.069], ["C", 0.3333, 0.8333, 0.069], ["C", 0.1667, 1.0, 0.069], ["C", 0.3333, 0.3333, 0.069], ["C", 0.5, 0.6667, 0.069], ["C", 0.5, 0.1667, 0.069], ["C", 0.6667, 0.5, 0.069], ["C", 0.8333, 0.8333, 0.069], ["C", 0.6667, 1.0, 0.069], ["C", 0.8333, 0.3333, 0.069], ["C", 0.0, 0.6667, 0.069], ["C", 0.0, 0.1667, 0.069], ["Si", 0.1667, 0.5, 0.1106], ["Si", 0.3333, 0.8333, 0.1106], ["Si", 0.1667, 1.0, 0.1106], ["Si", 0.3333, 0.3333, 0.1106], ["Si", 0.5, 0.6667, 0.1106], ["Si", 0.5, 0.1667, 0.1106], ["Si", 0.6667, 0.5, 0.1106], ["Si", 0.8333, 0.8333, 0.1106], ["Si", 0.6667, 1.0, 0.1106], ["Si", 0.8333, 0.3333, 0.1106], ["Si", 0.0, 0.6667, 0.1106], ["Si", 0.0, 0.1667, 0.1106], ["C", 0.1667, 0.6667, 0.1244], ["C", 0.3333, 0.0, 0.1244], ["C", 0.1667, 0.1667, 0.1244], ["C", 0.3333, 0.5, 0.1244], ["C", 0.5, 0.8333, 0.1244], ["C", 0.5, 0.3333, 0.1244], ["C", 0.6667, 0.6667, 0.1244], ["C", 0.8333, 0.0, 0.1244], ["C", 0.6667, 0.1667, 0.1244], ["C", 0.8333, 0.5, 0.1244], ["C", 0.0, 0.8333, 0.1244], ["C", 0.0, 0.3333, 0.1244], ["Si", 0.1667, 0.6667, 0.1659], ["Si", 0.3333, 0.0, 0.1659], ["Si", 0.1667, 0.1667, 0.1659], ["Si", 0.3333, 0.5, 0.1659], ["Si", 0.5, 0.8333, 0.1659], ["Si", 0.5, 0.3333, 0.1659], ["Si", 0.6667, 0.6667, 0.1659], ["Si", 0.8333, 0.0, 0.1659], ["Si", 0.6667, 0.1667, 0.1659], ["Si", 0.8333, 0.5, 0.1659], ["Si", 0.0, 0.8333, 0.1659], ["Si", 0.0, 0.3333, 0.1659], ["C", 1.0, 0.5, 0.1796], ["C", 0.1667, 0.8333, 0.1796], ["C", 0.0, 0.0, 0.1796], ["C", 0.1667, 0.3333, 0.1796], ["C", 0.3333, 0.6667, 0.1796], ["C", 0.3333, 0.1667, 0.1796], ["C", 0.5, 0.5, 0.1796], ["C", 0.6667, 0.8333, 0.1796], ["C", 0.5, 1.0, 0.1796], ["C", 0.6667, 0.3333, 0.1796], ["C", 0.8333, 0.6667, 0.1796], ["C", 0.8333, 0.1667, 0.1796], ["Si", 1.0, 0.5, 0.2211], ["Si", 0.1667, 0.8333, 0.2211], ["Si", 0.0, 0.0, 0.2211], ["Si", 0.1667, 0.3333, 0.2211], ["Si", 0.3333, 0.6667, 0.2211], ["Si", 0.3333, 0.1667, 0.2211], ["Si", 0.5, 0.5, 0.2211], ["Si", 0.6667, 0.8333, 0.2211], ["Si", 0.5, 1.0, 0.2211], ["Si", 0.6667, 0.3333, 0.2211], ["Si", 0.8333, 0.6667, 0.2211], ["Si", 0.8333, 0.1667, 0.2211], ["C", 0.1667, 0.6667, 0.235], ["C", 0.3333, 0.0, 0.235], ["C", 0.1667, 0.1667, 0.235], ["C", 0.3333, 0.5, 0.235], ["C", 0.5, 0.8333, 0.235], ["C", 0.5, 0.3333, 0.235], ["C", 0.6667, 0.6667, 0.235], ["C", 0.8333, 0.0, 0.235], ["C", 0.6667, 0.1667, 0.235], ["C", 0.8333, 0.5, 0.235], ["C", 0.0, 0.8333, 0.235], ["C", 0.0, 0.3333, 0.235], ["H", 0.1667, 0.6667, 0.2585], ["H", 0.3333, 0.0, 0.2585], ["H", 0.1667, 0.1667, 0.2585], ["H", 0.3333, 0.5, 0.2585], ["H", 0.5, 0.8333, 0.2585], ["H", 0.5, 0.3333, 0.2585], ["H", 0.6667, 0.6667, 0.2585], ["H", 0.8333, 0.0, 0.2585], ["H", 0.6667, 0.1667, 0.2585], ["H", 0.8333, 0.5, 0.2585], ["H", 0.0, 0.8333, 0.2585], ["H", 0.0, 0.3333, 0.2585], ["Nb", 0.3666, 0.3112, 0.8926], ["O", 0.5387, 0.9925, 0.7516], ["O", 0.255, 0.8567, 0.8589], ["O", 0.3228, 0.6592, 0.6367], ["Al", 0.5074, 0.8585, 0.6705], ["Al", 0.7914, 0.8097, 0.725], ["O", 0.7122, 0.6624, 0.9062], ["O", 0.3417, 0.153, 0.9638], ["Nb", 0.9056, 0.4653, 0.8579], ["O", 0.1994, 0.0283, 0.6854], ["O", 0.3363, 0.9918, 0.9234], ["O", 0.3377, 0.8429, 0.6799], ["O", 0.8141, 0.0673, 0.8237], ["O", 0.8065, 0.4911, 0.7646], ["Al", 0.9387, 0.4434, 0.7757], ["O", 0.1985, 0.6966, 0.914], ["O", 0.2688, 0.3066, 0.8547], ["O", 0.29, 0.0999, 0.7364], ["O", 0.2954, 0.1316, 0.6371], ["Al", 0.4984, 0.1569, 0.9419], ["O", 0.1825, 0.3524, 0.9646], ["O", 0.5113, 0.2774, 0.9099], ["O", 0.0513, 0.5184, 0.7408], ["O", 0.5342, 0.2387, 0.7666], ["Nb", 0.3054, 0.739, 0.8808], ["O", 0.1077, 0.5761, 0.7924], ["O", 0.2297, 0.8477, 0.743], ["Al", 0.0114, 0.3362, 0.659], ["O", 0.4862, 0.987, 0.638], ["Al", 0.7666, 0.2042, 0.8186], ["Nb", 0.4052, 0.0062, 0.8337], ["O", 0.3533, 0.4484, 0.9132], ["O", 0.6563, 0.6564, 0.7448], ["O", 0.5249, 0.475, 0.7838], ["O", 0.474, 0.1501, 0.8616], ["O", 0.8033, 0.4035, 0.8989], ["Al", 0.1886, 0.6831, 0.6588], ["O", 0.4965, 0.8834, 0.8503], ["O", 0.6465, 0.1371, 0.9187], ["O", 0.3652, 0.552, 0.8047], ["O", 0.3767, 0.6477, 0.7521], ["O", 0.4661, 0.8388, 0.9143], ["Nb", 0.8115, 0.8088, 0.9323], ["Al", 0.6433, 0.6873, 0.6583], ["Al", 0.8953, 0.6987, 0.6824], ["O", 0.1726, 0.5063, 0.6809], ["O", 0.3015, 0.3174, 0.6823], ["Al", 0.3262, 0.8199, 0.9414], ["O", 0.0209, 0.9949, 0.9636], ["O", 0.8932, 0.3662, 0.683], ["O", 0.4886, 0.677, 0.6781], ["O", 0.0014, 0.173, 0.6787], ["O", 0.845, 0.5987, 0.855], ["O", 0.7533, 0.2464, 0.8572], ["Al", 0.6385, 0.9679, 0.9345], ["O", 0.7768, 0.9484, 0.916], ["Nb", 0.243, 0.6962, 0.7662], ["Nb", 0.6835, 0.3246, 0.6837], ["Nb", 0.3941, 0.0476, 0.7672], ["O", 0.6115, 0.7979, 0.793], ["Nb", 0.393, 0.4906, 0.8395], ["O", 0.098, 0.5592, 0.8646], ["O", 0.0017, 0.8581, 0.9153], ["O", 0.0338, 0.5036, 0.6364], ["O", 0.8112, 0.1557, 0.9625], ["O", 0.4946, 0.9842, 0.9635], ["O", 0.695, 0.7643, 0.8496], ["O", 0.541, 0.4713, 0.8618], ["O", 0.1852, 0.8321, 0.6372], ["Nb", 0.1642, 0.9918, 0.9354], ["Al", 0.5084, 0.6325, 0.7734], ["O", 0.681, 0.8506, 0.6372], ["Nb", 0.8636, 0.3252, 0.9339], ["Al", 0.6332, 0.2326, 0.8865], ["Al", 0.1531, 0.1571, 0.6622], ["O", 0.8009, 0.9704, 0.7372], ["O", 0.0486, 0.6702, 0.6846], ["Al", 0.3672, 0.2173, 0.7032], ["O", 0.9736, 0.472, 0.9629], ["O", 0.646, 0.2999, 0.9632], ["Al", 0.0327, 0.5134, 0.7034], ["O", 0.2096, 0.1472, 0.9084], ["O", 0.8244, 0.6928, 0.9643], ["O", 0.9905, 0.3105, 0.914], ["O", 0.3447, 0.8529, 0.7925], ["O", 0.4897, 0.5117, 0.9652], ["O", 0.9932, 0.0163, 0.6387], ["O", 0.6799, 0.9903, 0.6838], ["Nb", 0.6538, 0.8874, 0.8286], ["O", 0.1828, 0.8373, 0.964], ["O", 0.6775, 0.3331, 0.6407], ["Nb", 0.7287, 0.0982, 0.7409], ["Al", 0.3352, 0.4984, 0.9495], ["O", 0.4991, 0.5234, 0.639], ["Al", 0.1528, 0.9265, 0.7198], ["Nb", 0.6262, 0.4508, 0.7537], ["O", 0.8141, 0.6733, 0.6411], ["Al", 0.3375, 0.0002, 0.6601], ["O", 0.7633, 0.5193, 0.6927], ["O", 0.475, 0.1625, 0.6814], ["O", 0.834, 0.2359, 0.771], ["O", 0.5804, 0.0859, 0.8105], ["O", 0.3641, 0.605, 0.8652], ["O", 0.3157, 0.0648, 0.8042], ["Al", 0.7108, 0.6308, 0.8687], ["O", 0.1717, 0.3379, 0.6375], ["O", 0.5334, 0.3617, 0.7171], ["O", 0.8796, 0.3947, 0.8157], ["O", 0.9638, 0.8168, 0.7197], ["Al", 0.835, 0.0328, 0.6616], ["O", 0.6662, 0.8423, 0.9626], ["O", 0.8558, 0.1804, 0.6366], ["Al", 0.3353, 0.4979, 0.6663], ["O", 0.7022, 0.228, 0.7176], ["O", 0.7761, 0.7783, 0.6859], ["O", 0.3308, 0.6629, 0.9632]]}, "definitions": "The barrier for holes is the channel's valence edge less the insulator's, and that for electrons is the insulator's conduction edge less the channel's. By our own rule, the glass's valence edge passes over one filled level for every 20 anions, which in oxides usually puts it 0.2 to 0.7 eV under the highest, and with nitrogen can put it further. Its conduction edge passes over up to as many empty levels that are spread over fewer than ten atoms.", "run_times": ["r²SCAN and HSE06 on the channel's crystal (8 atoms): 8 s on 16 vCPUs (Intel Xeon).", "melt, quench and vibrations of the glass with PET-MAD, 6 runs (110 atoms): 2,192 to 2,591 s each on 4 vCPUs (AMD EPYC).", "r²SCAN relaxation of the glass in the DFT code, 6 runs (110 atoms): 240 to 604 s each on 16 vCPUs (AMD EPYC, Intel Xeon).", "levels of the glass in the DFT code, once with HSE06 and twice with dielectric-dependent PBE0, 6 runs (110 atoms): 267 to 481 s each on 16 vCPUs (AMD EPYC, Intel Xeon).", "melt and quench of the insulator on the channel with PET-MAD, 10 runs (284 atoms): 1,084 to 2,249 s each on 16 vCPUs (AMD EPYC).", "r²SCAN relaxation of the stack in the DFT code, 10 runs (380 atoms): 243 to 581 s each on 16 vCPUs (Intel Xeon)."]}